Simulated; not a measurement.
{"formula": "In2AlSb3", "space_group": "I-4m2", "property": "Seebeck coefficient against doping and temperature", "of": {"carriers": "holes"}, "method": {"name": "Boltzmann equation at a constant relaxation time, on HSE06's bands with spin–orbit coupling, as our own script fitted them to its levels and r²SCAN's", "program": "The DFT code and BoltzTraP2 26.3.1", "known_error": "In our tests on 16 doped crystals with gaps under 1 eV in r²SCAN, it missed 66 measured coefficients by 20 μV/K in the median, and nine in ten by under 70. Our checks add no k-points between the lines that a note describes, so a value can occasionally be off by several times what they show, above all where many bands cross near an edge, as in a supercell."}, "notes": ["Each mass is that of one parabolic band with as many holes and the same conductivity or Seebeck coefficient. Those are of the holes alone, and count the undoped crystal's own among them.", "The values without an axis are for grains of all orientations side by side.", "While one sign of carrier conducts, the coefficient depends on how the relaxation time changes with energy, and not on its length. The second set of values has scattering in proportion to the density of states, which in doped crystals missed measurements by more, nearly always falling short, and sometimes had the wrong sign.", "The highest power factor is sought among the dopings of 10¹⁷ to 10²¹ per cm³ that give the coefficient the carriers' own sign, and leave the Fermi level within 0.5 eV of the gap.", "Doping only moves the Fermi level in the static crystal's bands, which is crude at 10²¹ per cm³. Phonon drag and polarons are left out, and whether the crystal can be so doped or so heated isn't calculated.", "The remaining notes are on the crystal's structure and ground state.", "Without spin–orbit coupling, a narrow gap in r²SCAN+rVV10 of a compound of Sb, Te, Hg or Tl can be too wide as well as too narrow.", "With spin–orbit coupling a gap in r²SCAN+rVV10 is usually too narrow, so it needn't be nearer the real one than the gap without."], "caution": "Some of these results are doubtful; see the notes after them.", "structure": {"cell": {"a": 4.519, "c": 19.214}, "sites": [["In", "4e", 0, 0, 0.3365], ["Al", "2a", 0, 0, 0], ["Sb", "2c", 0, 0.5, 0.25], ["Sb", "4f", 0, 0.5, 0.5762]], "relaxed_in": "r²SCAN+rVV10", "starting_structure": "a calculated one, made by putting other elements into a structure from the Materials Project or the Crystallography Open Database and relaxing it with the learned potential PET-OMat"}, "values": {"net_doping_per_cm3": [1e+18, 1e+19, 1e+20, 1e+21], "seebeck_coefficient_microvolt_per_K": {"300 K": [359, 200, 78, null], "600 K": [498, 307, 142, null], "900 K": [499, 371, 192, 71]}, "seebeck_coefficient_with_scattering_by_density_of_states_microvolt_per_K": {"300 K": [224, null, 42, null], "600 K": [373, 197, 80, null], "900 K": [null, 258, 115, 17]}, "seebeck_coefficient_by_axis_microvolt_per_K": {"a": {"300 K": [348, 194, 79, null], "600 K": [494, 304, 142, null], "900 K": [496, 371, 193, 77]}, "c": {"300 K": [388, 212, 78, null], "600 K": [505, 312, 142, null], "900 K": [507, 371, 189, 55]}}, "conductivity_over_relaxation_time_1e18_per_ohm_m_s": {"300 K": [0.09, 0.8, 7.2, null], "600 K": [0.075, 0.74, 6.9, null], "900 K": [0.074, 0.69, 6.5, 50]}, "conductivity_over_relaxation_time_by_axis_1e18_per_ohm_m_s": {"a": {"300 K": [0.098, 0.83, 7.3, null], "600 K": [0.078, 0.76, 7.0, null], "900 K": [0.076, 0.7, 6.7, 52]}, "c": {"300 K": [0.074, 0.73, 7.0, null], "600 K": [0.07, 0.7, 6.7, null], "900 K": [0.07, 0.66, 6.3, 44]}}, "undoped_seebeck_coefficient_microvolt_per_K": {"600 K": -436, "900 K": -305}, "undoped_seebeck_coefficient_with_scattering_by_density_of_states_microvolt_per_K": {"600 K": -599, "900 K": -401}, "undoped_seebeck_coefficient_by_axis_microvolt_per_K": {"a": {"600 K": -444, "900 K": -315}, "c": {"600 K": -419, "900 K": -280}}, "undoped_conductivity_over_relaxation_time_1e18_per_ohm_m_s": {"600 K": 0.0021, "900 K": 0.041}, "undoped_conductivity_over_relaxation_time_by_axis_1e18_per_ohm_m_s": {"a": {"600 K": 0.0023, "900 K": 0.044}, "c": {"600 K": 0.0019, "900 K": 0.036}}, "undoped_carriers_of_each_sign_per_cm3": {"600 K": 4400000000000000.0, "900 K": 1.1e+17}, "fermi_level_below_the_valence_band_top_eV": {"300 K": [-0.03, 0.04, 0.17, null], "600 K": [-0.14, -0.02, 0.15, null], "900 K": [-0.28, -0.1, 0.11, 0.49]}, "conductivity_mass_in_electron_masses": {"300 K": [0.31, 0.35, 0.39, null], "600 K": [0.37, 0.38, 0.41, null], "900 K": [0.41, 0.41, 0.43, 0.57]}, "seebeck_mass_in_electron_masses": {"300 K": [0.35, 0.45, 0.59, null], "600 K": [0.52, 0.54, 0.61, null], "900 K": [0.59, 0.6, 0.64, 0.81]}, "highest_power_factor_over_relaxation_time_1e10_W_per_m_K2_s": {"300 K": 4.6, "600 K": 14, "900 K": 28}, "doping_at_that_power_factor_per_cm3": {"300 K": 6e+19, "600 K": 2e+20, "900 K": 4e+20}, "seebeck_coefficient_at_that_power_factor_microvolt_per_K": {"300 K": 106, "600 K": 114, "900 K": 112}, "gap_of_these_bands_eV": 0.7}, "ground_state": {"method": "r²SCAN+rVV10", "program": "dft", "energy_above_hull_meV_per_atom": 8, "magnetic_order": "none"}, "notes_on_the_results": {"notes": ["The bands are r²SCAN's, corrected by a fit to HSE06's own levels at 52 k-points. Near the edges the fit misses a point that is left out of it by about 1 meV, on average.", "The bands have a gap of 0.70 eV, against a gap of 0.49 eV in r²SCAN with spin–orbit coupling.", "Within 0.3 eV of their top, the valence bands have maxima at Γ (one valley) and at Γ (one valley, 0.08 eV lower).", "The sums count the calculated bands' states within 1.2 eV of the band edges, with BoltzTraP2's limit on the Fermi function's argument (fd._FD_XMAX) set to 60. For the second set, our script finds the mean squared velocity at each energy in bins of 0.005 meV, on up to eight randomly shifted k-meshes.", "BoltzTraP2 interpolated the bands from 436 k-points that symmetry leaves distinct, and misses further points near the edges by about 1 meV. The crystal's lattice planes lie up to 9.6 Å apart, so each k-point near a band edge was put on a line of 12 across the zone, at right angles to those planes. As a check, the sums were repeated with lines of half as many, and with a Fourier series that is smoother from one line to the next, each time with other random shifts. That changes the given tables of Seebeck coefficients and conductivities by 5% or less, with a coefficient's size taken as at least 86 μV/K and at most 500. Any that it changes by over 5%, or doesn't give, is null, as is an axis's coefficient wherever its conductivity is. So is any mass or power factor that rests on one, or itself changes by over 10%, or whose best doping isn't settled.", "The undoped crystal's own electrons and holes change the coefficient by 10 μV/K or more up to 10¹⁸ per cm³ at 900 K, and the second set's often at heavier doping and lower temperature too. Those values hang on the gap, and on giving electrons and holes the same relaxation time.", "The undoped values hang on the gap, and the coefficient above all on the assumption that electrons and holes have the same relaxation time. At 600 K they hold only for a perfect crystal, since a real one's defects can outnumber so few carriers. At 300 K so few carriers cross the gap that they aren't given.", "A Seebeck coefficient is also null where the Fermi level would lie over 0.5 eV beyond the gap, which wasn't calculated."]}, "run_times": {"this_property": ["r²SCAN single point, 2 runs (6 atoms): 7 s (75 k-points) and 12 s (243 k-points) on 4 vCPUs (AMD EPYC).", "r²SCAN single point with band energies, 2 runs (6 atoms, 147 k-points): 8 s (bands at 3 k-points) and 18 s (bands at 65 k-points) on 4 vCPUs (AMD EPYC).", "r²SCAN+SOC single point with band energies, 5 runs (6 atoms, 100 k-points): from 14 s (bands at 30 k-points) to 38 s (bands at 132 k-points) on 16 vCPUs, summing to 2.3 min.", "r²SCAN+SOC single point with band energies, 2 runs (6 atoms, 100 k-points): 19 s (bands at 15 k-points) and 21 s (bands at 6 k-points) on 4 vCPUs (AMD EPYC).", "Gaussian-process model of a hybrid's correction to the bands, 3 runs: 1 s each on 4 vCPUs (AMD EPYC), summing to 3 s.", "HSE06+SOC single point with band energies, 2 runs (6 atoms, 25 k-points, light settings): 2.6 min (bands at 26 k-points) and 2.8 min (bands at 20 k-points) on 16 vCPUs (AMD EPYC).", "BoltzTraP2, band interpolation and Boltzmann transport, 3 runs (6 atoms, 12 bands): from 20 s to 29 s (both of those: 436 irreducible k-points) on 4 vCPUs (AMD EPYC), summing to 74 s.", "BoltzTraP2, band interpolation and search for valleys (6 atoms, 12 bands, 179 irreducible k-points): 11 s on 4 vCPUs (AMD EPYC).", "Together these used 2.3 vCPU-hours."]}}